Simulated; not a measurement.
{"formula": "SrSnOSe", "space_group": "Pnma", "property": "dielectric response", "method": {"name": "r²SCAN perturbation theory for the field, and r²SCAN+rVV10 finite displacements for the vibrations, at 0 K", "program": "dft", "known_error": "In our tests against measurements, in r²SCAN, electronic permittivities of main-group and closed-shell compounds were typically 4% too high (65 crystals), and static ones under 20 were 4% off (85, mostly measured at room temperature)."}, "notes": ["The indices and the reflectance, at normal incidence, hold well below the gap and above the vibrations, and the polarisability is by Clausius and Mossotti's relation. A single permittivity is a mean over directions, and the single index and the reflectance follow from the mean electronic permittivity. The principal indices are listed lowest first, and the birefringence is their spread.", "Tensors have x along a and y in the plane of a and b, and a Born tensor is that of the atom at its site's listed position, with a row for each direction of the field.", "The listed frequencies are harmonic, at Γ and transverse, with each degenerate set given once. Stability away from Γ wasn't calculated.", "The values leave out spin–orbit coupling.", "The remaining notes are on the crystal's structure and ground state.", "The gap in r²SCAN+rVV10 is typically 20 to 30% too narrow, by our tests."], "values": {"static_permittivity": 14.2, "electronic_permittivity": 6.24, "ionic_permittivity": 7.99, "refractive_index": 2.5, "principal_refractive_indices": [2.335, 2.425, 2.718], "birefringence": 0.383, "reflectance_below_the_gap": 0.183, "electronic_polarisability_Å3_per_formula_unit": 14.6, "static_permittivity_tensor": [[12.1, 0, 0], [0, 16.7, 0], [0, 0, 13.9]], "electronic_permittivity_tensor": [[5.88, 0, 0], [0, 7.39, 0], [0, 0, 5.45]], "born_charges_e": [{"site": "Sr", "mean": 2.73, "tensor": [[2.57, 0, -0.23], [0, 2.64, 0], [0.07, 0, 2.98]]}, {"site": "Sn", "mean": 2.2, "tensor": [[2.64, 0, 0.11], [0, 2.67, 0], [0.05, 0, 1.28]]}, {"site": "O", "mean": -2.4, "tensor": [[-3.02, 0, -1.06], [0, -1.83, 0], [-0.45, 0, -2.36]]}, {"site": "Se", "mean": -2.52, "tensor": [[-2.19, 0, 0.42], [0, -3.48, 0], [0.05, 0, -1.9]]}], "infrared_active_frequencies_cm-1": [31, 46, 59, 79, 99, 120, 121, 137, 163, 168, 171, 193, 283, 304, 328, 552, 555], "permittivity_that_each_adds": [0.44, 1.26, 0.26, 0.87, 0.01, 0.57, 0.06, 1.72, 0.7, 0.26, 0.26, 0.01, 0.42, 0.52, 0.24, 0.31, 0.11], "other_optical_frequencies_cm-1": [32, 38, 43, 50, 62, 81, 83, 89, 103, 105, 112, 114, 118, 130, 142, 144, 146, 164, 170, 180, 198, 300, 304, 305, 322, 322, 560, 581], "highest_polar_longitudinal_frequency_cm-1": 597}, "structure": {"cell": {"a": 7.417, "b": 3.99, "c": 12.97}, "sites": [["Sr", "4c", 0.1883, 0.25, 0.0623], ["Sn", "4c", 0.1815, 0.25, 0.7917], ["O", "4c", 0.4944, 0.25, 0.5951], ["Se", "4c", 0.123, 0.25, 0.3866]], "relaxed_in": "r²SCAN+rVV10", "starting_structure": "a calculated one from the Open Quantum Materials Database"}, "ground_state": {"method": "r²SCAN+rVV10", "program": "dft", "energy_above_hull_meV_per_atom": 116, "magnetic_order": "none"}, "notes_on_the_results": {"notes": ["Light that passes straight through the layers has indices of 2.425 and 2.718, which differ by 0.293.", "For a field straight across the layers the static permittivity is 13.9. Of the 7.99 that the ions add to the mean permittivity, 1.72 comes from the vibration at 137 cm⁻¹ (kinetic energy 56% Se and 43% Sn), 1.26 from that at 46 cm⁻¹ (50% Se and 39% Sr) and 0.87 from that at 79 cm⁻¹ (61% Sr, 17% Se and 17% Sn). The lowest vibration that adds 0.1 or more is at 31 cm⁻¹ (42% Se, 37% Sn and 19% Sr), and adds 0.44. The polar vibrations' mean frequency, weighted by what each adds and taken over inverse squares, is 75 cm⁻¹.", "The lowest optical vibration's kinetic energy is 42% Se, 37% Sn and 19% Sr, and the highest one's 91% O.", "The structure's symmetry forbids piezoelectricity."]}, "run_times": {"this_property": ["r²SCAN+rVV10 finite-difference Γ-point phonons with their ground state (16 atoms, 48 k-points): 2.4 min on 16 vCPUs (Intel Xeon).", "r²SCAN DFPT permittivity and Born charges with their ground state (16 atoms, 48 k-points, further k-points of its own for the field's response): 56 s on 16 vCPUs (AMD EPYC).", "Together these used 53 vCPU-minutes."]}}